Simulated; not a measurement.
{"formula": "Cs2MgI2Br2", "space_group": "I4/mmm", "property": "relaxed structure and formation energy", "method": {"name": "r²SCAN+rVV10", "program": "dft"}, "notes": ["A learned potential took the relaxation's first steps, and DFT finished it. No distortion of lower symmetry was looked for, except any that an order of spins or orbitals brings, so the crystal may be unstable against one.", "The values with spin–orbit coupling rest on a further run, with no atom moved. All the others leave it out.", "The hull is built from a list of measured and predicted phases of these elements, in the same method. Most of those were relaxed by a learned potential and then loosely by DFT, which in a few left the potential's cell as it was.", "The formation energy is relative to bcc Cs, hcp Mg, solid I₂ and solid Br₂.", "Our list of phases has no other structure of this formula, so none was compared.", "The gap of a halide in r²SCAN+rVV10 is typically 25 to 35% too narrow, by our tests.", "With spin–orbit coupling a gap in r²SCAN+rVV10 is usually too narrow, so it needn't be nearer the real one than the gap without."], "values": {"formation_energy_eV_per_atom": -1.692, "energy_above_hull_meV_per_atom": 84, "cohesive_energy_eV_per_atom": 3.01, "band_gap_eV": 3.62, "gap_is_direct": false, "least_direct_gap_eV": 4.07, "density_g_per_cm3": 3.97, "volume_Å3_per_atom": 42.06, "magnetic_order": "none", "formation_energy_with_spin_orbit_eV_per_atom": -1.682, "band_gap_with_spin_orbit_eV": 3.48, "least_direct_gap_with_spin_orbit_eV": 3.77, "dimensions_of_bonding": 3, "is_polar": false, "nearest_neighbours_Å": {"Mg–Br": 2.65, "Mg–I": 2.9, "Cs–Br": 3.54}, "neighbours": {"Cs": "5 Br (1 at 3.54 and 4 at 4.10 Å) and 4 I at 3.87 Å", "Mg": "2 Br at 2.65 Å and 4 I at 2.90 Å [MgBr₂I₄ octahedron]", "I": "2 Mg at 2.90 Å (180° apart) and 4 Cs at 3.87 Å", "Br": "1 Mg at 2.65 Å and 5 Cs (1 at 3.54 and 4 at 4.10 Å)"}, "lowest_mixture_of_other_formulas": [{"formula": "CsMgBr3", "space_group": "P6_3/mmc", "share_of_atoms": 0.476, "formation_energy_eV_per_atom": -1.908, "structure_is_from": "the Materials Project"}, {"formula": "CsI", "space_group": "Pm-3m", "share_of_atoms": 0.286, "formation_energy_eV_per_atom": -1.802, "structure_is_from": "the Materials Project"}, {"formula": "CsMgI3", "space_group": "P6_3/mmc", "share_of_atoms": 0.238, "formation_energy_eV_per_atom": -1.478, "structure_is_from": "the Materials Project"}], "energy_above_that_mixture_meV_per_atom": 84}, "structure": {"cell": {"a": 5.797, "c": 17.522}, "sites": [["Cs", "4e", 0, 0, 0.3534], ["Mg", "2a", 0, 0, 0], ["I", "4c", 0, 0.5, 0], ["Br", "4e", 0, 0, 0.1515]], "relaxed_in": "r²SCAN+rVV10", "before_relaxation": {"source": "a calculated one from the Alexandria database", "space_group": "I4/mmm", "cell": {"a": 5.948, "c": 17.735}, "sites": [["Cs", "4e", 0, 0, 0.3537], ["Mg", "2a", 0, 0, 0], ["I", "4c", 0, 0.5, 0], ["Br", "4e", 0, 0, 0.1497]]}}, "notes_on_the_results": {"notes": ["Through its 4 I and 2 Br, Mg shares corners with 4 Mg (Mg–I–Mg 180°). That count leaves out Cs.", "No moments survive from a start with parallel spins.", "The band gap is indirect, from the zone-boundary point k = (0.5, 0.5, 0) to Γ. The least direct gap lies at Γ. Here k is in the reciprocal axes of the conventional cell."], "on_the_method": {"known_error": "On compounds with a large volume per atom in our tests, it missed measured formation enthalpies by 0.06 eV per atom and volumes by 1.7% on average. Its competing phases and elements may have used any of our builds. Put on one zero, their energies agreed within 0.13 meV per atom in nine of ten, but about one magnetic run in fifty ended in another state."}}, "run_times": {"relaxation_and_ground_state": ["The learned potential PET-MAD, first guess at the structure, which DFT may not use (7 atoms): 13 s on 4 vCPUs (AMD EPYC).", "r²SCAN+rVV10 single point, 2 runs (7 atoms, 32 k-points): 8 s and 16 s (spin-polarised) on 4 vCPUs (Intel Xeon).", "r²SCAN+rVV10 relaxation (7 atoms, 32 k-points, 6 steps): 18 s on 4 vCPUs (Intel Xeon).", "r²SCAN+rVV10 relaxation (7 atoms, 147 k-points, 2 steps): 7 s on 16 vCPUs (Intel Xeon).", "r²SCAN+rVV10 single point with band energies, 2 runs (7 atoms, 32 k-points): 11 s (bands at 25 k-points) and 15 s (bands at 40 k-points) on 4 vCPUs (Intel Xeon).", "r²SCAN+rVV10+SOC single point with band energies, 2 runs (7 atoms, 32 k-points): 8 s (bands at 9 k-points) and 11 s (with a search for the band edges over many further k-points) on 16 vCPUs (Intel Xeon).", "Together these used 12 vCPU-minutes."]}}